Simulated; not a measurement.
{"formula": "Li2YScS4", "space_group": "P2/m", "property": "effective masses", "method": {"name": "r²SCAN without spin–orbit coupling or phonons, as the bare bands' conductivity masses, averaged over each edge's carriers at 300 K", "program": "The DFT code and BoltzTraP2 26.3.1", "known_error": "In our tests against HSE06 with spin–orbit coupling, r²SCAN's mean masses were 8% off for the electrons of 12 semiconductors and 13% off for the holes of nine, which were mostly too light."}, "notes": ["A carrier's mass is the harmonic mean over directions.", "The distance to the next band is the least at one k-point, among the states within 0.1 eV of the edge.", "Coordinates of k are in the reciprocal axes of the conventional cell.", "The remaining notes are on the crystal's structure and ground state.", "The gap in r²SCAN is typically 20 to 30% too narrow, by our tests."], "values": {"electron_mass_mₑ": 0.64, "electron_masses_by_direction_mₑ": {"at 5° from c": 0.56, "along b": 0.58, "at 5° from the normal to the bc plane": 0.88}, "electron_density_of_states_mass_mₑ": 0.87, "effective_density_of_conduction_states_at_300_K_per_cm3": 2e+19, "conduction_bottom_at": "zone-boundary point k = (0.5, 0.5, −0.5)", "distance_to_the_next_conduction_band_eV": 0.08, "hole_mass_mₑ": 0.96, "hole_masses_by_direction_mₑ": {"normal to the bc plane": 0.49, "along c": 1.9, "along b": 1.9}, "hole_density_of_states_mass_mₑ": 2.7, "effective_density_of_valence_states_at_300_K_per_cm3": 1.1e+20, "valence_top_at": "near k = (0, 0.1, 0)", "distance_to_the_next_valence_band_eV": 0.0}, "structure": {"cell": {"a": 6.509, "b": 3.802, "c": 6.589, "beta": 109.71}, "sites": [["Li", "1a", 0, 0, 0], ["Li", "1f", 0, 0.5, 0.5], ["Y", "1e", 0.5, 0.5, 0], ["Sc", "1g", 0.5, 0, 0.5], ["S", "2m", 0.2524, 0, 0.7389], ["S", "2n", 0.2584, 0.5, 0.2638]], "relaxed_in": "r²SCAN", "starting_structure": "a calculated one from the Alexandria database"}, "ground_state": {"method": "r²SCAN", "program": "dft", "energy_above_hull_meV_per_atom": 13, "magnetic_order": "none"}, "notes_on_the_results": {"notes": ["The valence band comes within 0.02 eV of its top at a point near k = (0.07, 0.05, −0.15) too."]}, "run_times": {"this_property": ["r²SCAN single point with band energies, 2 runs (8 atoms, 54 k-points): 6 s (bands at 1 k-point) and 9 s (bands at 100 k-points) on 4 vCPUs (Intel Xeon).", "r²SCAN single point with band energies, 4 runs (8 atoms, 54 k-points): from 7 s (bands at 245 k-points) to 13 s (bands at 276 k-points) on 16 vCPUs (Intel Xeon), summing to 35 s.", "BoltzTraP2, band interpolation and Boltzmann transport (8 atoms, 5 bands, 585 irreducible k-points): 8 s on 4 vCPUs (AMD EPYC).", "Together these used 11 vCPU-minutes."]}}